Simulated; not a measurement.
{"formula": "GaTeS3", "space_group": "P2_1/c", "property": "relaxed structure and formation energy", "method": {"name": "r²SCAN+rVV10", "program": "dft", "known_error": "On crystals of molecules or chains in our tests, it missed measured formation enthalpies by 0.07 eV per atom and volumes by 3% on average. Its competing phases and elements may have used any of our builds. Put on one zero, their energies agreed within 0.13 meV per atom in nine of ten, but about one magnetic run in fifty ended in another state."}, "notes": ["The values with spin–orbit coupling rest on a further run, with no atom moved. All the others leave it out.", "The hull is built from a list of measured and predicted phases of these elements, in the same method. Most of those were relaxed by a learned potential and then loosely by DFT, which in a few left the potential's cell as it was.", "A label such as S1 counts that element's sites, in the structure's order.", "The formation energy is relative to α-Ga, trigonal Te and orthorhombic S₈.", "Our list of phases has no other structure of this formula, so none was compared."], "caution": "Some of these results are doubtful; see the notes after them.", "values": {"formation_energy_eV_per_atom": -0.355, "energy_above_hull_meV_per_atom": 53, "cohesive_energy_eV_per_atom": 3.31, "band_gap_eV": 0.38, "gap_is_direct": true, "least_direct_gap_eV": 0.38, "density_g_per_cm3": 3.88, "volume_Å3_per_atom": 25.13, "magnetic_order": "none", "formation_energy_with_spin_orbit_eV_per_atom": -0.351, "band_gap_with_spin_orbit_eV": 0.33, "least_direct_gap_with_spin_orbit_eV": 0.33, "dimensions_of_bonding": 1, "is_polar": false, "nearest_neighbours_Å": {"Ga–S": 2.23, "Te–S": 2.38}, "neighbours": {"Ga": "4 S at 2.23 to 2.31 Å [GaS₄ tetrahedron, angles 100 to 116°]", "Te": "2 S at 2.38 and 2.39 Å (101° apart)", "S1": "2 Ga at 2.23 and 2.24 Å (102° apart)", "S2": "1 Ga at 2.29 Å and 1 Te at 2.39 Å (Ga–S–Te 108°)", "S3": "1 Ga at 2.31 Å and 1 Te at 2.38 Å (Ga–S–Te 105°)"}, "shortest_distances_of_other_pairs_Å": {"Ga–Ga": 3.48}, "lowest_mixture_of_other_formulas": [{"formula": "Ga2S3", "space_group": "Cc", "share_of_atoms": 0.5, "formation_energy_eV_per_atom": -0.816, "structure_is_from": "the Materials Project"}, {"formula": "S", "share_of_atoms": 0.3}, {"formula": "Te", "share_of_atoms": 0.2}], "energy_above_that_mixture_meV_per_atom": 53}, "structure": {"cell": {"a": 6.898, "b": 11.796, "c": 6.855, "beta": 115.7}, "sites": [["Ga", "4e", 0.0984, 0.2242, 0.4618], ["Te", "4e", 0.2452, 0.5154, 0.6811], ["S", "4e", 0.1262, 0.7401, 0.8815], ["S", "4e", 0.2479, 0.0468, 0.5145], ["S", "4e", 0.38, 0.1484, 0.0781]], "relaxed_in": "r²SCAN+rVV10", "before_relaxation": {"source": "a calculated one from the Alexandria database", "space_group": "P2_1/c", "cell": {"a": 7.053, "b": 11.825, "c": 7.088, "beta": 109.58}, "sites": [["Ga", "4e", 0.1225, 0.2347, 0.4786], ["Te", "4e", 0.2846, 0.5149, 0.7215], ["S", "4e", 0.0858, 0.7456, 0.8401], ["S", "4e", 0.2681, 0.0494, 0.5301], ["S", "4e", 0.4008, 0.1492, 0.0901]]}}, "notes_on_the_results": {"notes": ["DFT reaches this structure both by itself and after a learned potential has taken the relaxation's first steps. No distortion of lower symmetry was looked for, except any that an order of spins or orbitals brings, so the crystal may be unstable against one.", "With a gap as narrow as this crystal's, r²SCAN+rVV10 can put the wrong valley lowest, as it does in Ge.", "Through its 4 S, Ga shares corners with 2 Ga (Ga–S–Ga 102°). That count leaves out Te.", "The strongest bonds, judged by their lengths, form chains, and the shortest contact between those is Te–S at 3.22 Å.", "No moments survive from a start with parallel spins.", "The band gap is direct, at the zone-boundary point k = (0.5, 0.5, −0.5). The conduction bands are as low at a point near k = (0.21, 0, −0.22), to within 0.01 eV. Here k is in the reciprocal axes of the conventional cell.", "Spin–orbit coupling changes the gap by at most a third, and on average narrows the direct gaps by under a third of the least one, so the bands are taken not to be inverted by it.", "In r²SCAN+rVV10, a gap as narrow as this crystal's is often half the real one, or less."]}, "run_times": {"relaxation_and_ground_state": ["The learned potential PET-MAD, first guess at the structure, which DFT may not use (20 atoms): 14 s on 4 vCPUs (AMD EPYC).", "r²SCAN+rVV10 single point, 2 runs (20 atoms, 18 k-points, spin-polarised): 11 s each on 16 vCPUs (AMD EPYC).", "r²SCAN+rVV10 single point (20 atoms, 32 k-points): 26 s on 4 vCPUs (AMD EPYC).", "r²SCAN+rVV10 relaxation, 6 runs (20 atoms): from 15 s (18 k-points, 8 steps) to 40 s (48 k-points, 14 steps) on 16 vCPUs (AMD EPYC), summing to 2.5 min.", "r²SCAN+rVV10 single point with band energies, 4 runs (20 atoms, 48 k-points): from 11 s (bands at 10 k-points) to 20 s (bands at 87 k-points) on 16 vCPUs (AMD EPYC), summing to 57 s.", "r²SCAN+rVV10+SOC single point with band energies, 2 runs (20 atoms, 32 k-points): 27 s (bands at 10 k-points) and 29 s (with a search for the band edges over many further k-points) on 16 vCPUs (AMD EPYC).", "Together these used 79 vCPU-minutes."]}}